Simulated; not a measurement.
{"material": "Y₀.₅Bi₀.₅ScO₃/K₀.₅Na₀.₅NbO₃ on K₀.₅Na₀.₅NbO₃(001)", "family": "junctions of perovskite oxides", "design": {"substrate": "K0.5Na0.5NbO3", "face": "001", "first": "Y0.5Bi0.5ScO3", "second": "K0.5Na0.5NbO3"}, "junction": "Y₀.₅Bi₀.₅ScO₃/K₀.₅Na₀.₅NbO₃ on K₀.₅Na₀.₅NbO₃(001)", "structure": "perovskite", "substrate": "K₀.₅Na₀.₅NbO₃", "face": "(001)", "method": {"program": "dft", "version": "0.2.0 for most permittivities and relaxations of superlattices", "settings": "PAW at 520 eV. Each layer is relaxed in r²SCAN as a strained bulk crystal. Its band edges are those of a dielectric-dependent hybrid, which is PBE0 with its share of exact exchange set once to the inverse of the layer's electronic permittivity in r²SCAN. r²SCAN adds the shifts from a finer k-mesh and from spin–orbit coupling. The potentials at the atoms of an r²SCAN superlattice line up the two layers, whose middles are held while the interfaces relax, and the barriers are the mean of its two interfaces'."}, "check_against_measurements": {"summary": "The barrier for holes was compared with five measured junctions (Schafranek et al., 2011; Treske et al., 2015; Baniecki et al., 2017; Kim et al., 2019; Hoffmann et al., 2026), which are too few for a verdict. Two of the five are photoemission values that their authors think 0.3 and 0.4 eV too small, and two more junctions were left out since laboratories disagree. Its mean error was 0.58 eV in a value, more than the measured values' mean size of 0.34 eV, and 0.43 eV in a change between two junctions, which beats predicting no change (0.73 eV) only through one of the five. Two barriers calculated as 1.1 eV were measured as 0.16 and 0.30 eV, and one calculated as −0.54 eV as 0.15 eV. HSE06, which hadn't been chosen beforehand, did better on the same five, with 0.37 eV in a value and 0.16 eV in a change. The barrier for electrons did worse than predicting no change, with a mean error of 1.2 eV on six junctions, whose values were derived from valence offsets and gaps, or from tunnelling fits that their authors call underestimates (Kim et al., 2017 and 2019; Cho et al., 2021). Alloys and the gaps are unchecked.", "properties": {"barrier for holes": {"bar": "missed, with too few cases, an error in a change of 0.43 eV, against a bar of 0.35 and 0.73 for predicting no change, and an error in a value of 0.58 eV, against a bar of 0.17", "least_change_taken_as_resolved": "0.75 eV"}}, "failed": {"barrier for electrons": "an error in a change of 0.83 eV, against a bar of 0.13 and 0.27 for predicting no change"}}, "warnings": "An alloy is one small ordered cell, the interfaces are undoped, and the atoms don't vibrate. Whether a layer could be grown, or would relax its strain, separate or take another structure, is untested. Each bulk layer keeps a centre of inversion, so a ferroelectric is calculated unpolarised. The superlattice's free planes can polarise. In five junctions with a titanate, barring their moves in the plane changed the r²SCAN line-up by up to 0.05 eV. Relaxed in the DFT code's r²SCAN, eleven alloys' lattice constants lay from 0.1% below to 0.8% above the interpolated ones, so an alloy's strains can be out by that much. Two B cations in equal amounts are in rock-salt order, whose gap may be far from a random alloy's. The layers share an AO plane at one interface and a BO₂ plane at the other, and the barriers are the mean of the two. Those planes leave no charge even where the cations' valences differ, so any electron gas is left out.", "definitions": "The barrier for electrons is the second layer's conduction edge less the first's, and that for holes is the first's valence edge less the second's. Of the four methods, the last is the result, and the only one that the check against measurements speaks of. The substrate only sets the lattice in the plane. Strain is positive under tension, against a lattice that in an alloy is interpolated linearly between calculated ones.", "barriers_from_the_first_layer_into_the_second_eV": {"r²SCAN": {"electrons": -2.582, "holes": 0.934}, "HSE06": {"electrons": -2.692, "holes": 1.158}, "dielectric-dependent hybrid": {"electrons": -2.692, "holes": 1.017}, "that hybrid with spin–orbit coupling": {"electrons": -2.14, "holes": 1.015}}, "calculated_alignment": "staggered (type II)", "layers": [{"material": "Y₀.₅Bi₀.₅ScO₃", "is_an_ordered_model_of_an_alloy": true, "strains_along_the_cell_vectors_in_the_plane_percent": [-1.14, -1.14], "principal_strains_in_the_plane_percent": [-1.14, -1.14], "strain_along_the_growth_percent": 1.01, "mean_bonds_A": {"Sc–O": 2.1}, "mean_B_O_B_angles_degrees": {"in the plane": 142.0, "across the plane": 141.2}, "electronic_permittivity_r2scan": 5.15, "share_of_exact_exchange": 0.194, "orbitals_of_the_edges_r2scan": {"valence": {"O 2p": 0.815, "Bi 6s": 0.177}, "conduction": {"O 2s": 0.054, "O 2p": 0.093, "Sc 4s": 0.006, "Sc 3d": 0.376, "Y 4d": 0.113, "Bi 6p": 0.355}}, "gap_eV": {"r²SCAN": 3.708, "HSE06": 4.482, "dielectric-dependent hybrid": 4.776, "that hybrid with spin–orbit coupling": 4.192}, "structure_before_relaxing_A": {"symbols": ["O", "O", "O", "O", "O", "O", "O", "O", "O", "O", "O", "O", "Sc", "Sc", "Sc", "Sc", "Y", "Bi", "Y", "Bi"], "cell": [[5.572, 0.0, 0.0], [0.0, 5.572, 0.0], [0.0, 0.0, 8.024801]], "positions": [[1.2537, 1.5323, -0.200633], [4.0397, 1.2537, 0.200633], [1.5323, 4.3183, -0.200633], [4.3183, 4.0397, 0.200633], [0.278582, 0.0, 2.0062], [2.507418, 2.786, 2.0062], [1.2537, 1.5323, 4.213033], [4.0397, 1.2537, 3.811767], [1.5323, 4.3183, 4.213033], [4.3183, 4.0397, 3.811767], [-0.278582, 0.0, 6.0186], [3.064582, 2.786, 6.0186], [0.0, 0.0, 0.0], [2.786, 2.786, 0.0], [0.0, 0.0, 4.0124], [2.786, 2.786, 4.0124], [2.786, 0.0, 2.0062], [0.0, 2.786, 2.0062], [2.786, 0.0, 6.0186], [0.0, 2.786, 6.0186]]}, "structure_after_relaxing_A": {"symbols": ["O", "O", "O", "O", "O", "O", "O", "O", "O", "O", "O", "O", "Sc", "Sc", "Sc", "Sc", "Y", "Bi", "Y", "Bi"], "cell": [[5.572, 0.0, 0.0], [0.0, 5.572, 0.0], [0.0, 0.0, 8.050832]], "positions": [[1.113907, 1.670368, 7.511051], [3.824086, 1.053131, 0.484634], [1.747914, 4.518869, 7.566197], [4.458093, 3.901632, 0.539781], [0.698995, 0.16424, 2.012708], [2.149164, 3.075217, 2.012708], [1.113907, 1.670368, 4.565197], [3.824086, 1.053131, 3.540781], [1.747914, 4.518869, 4.51005], [4.458093, 3.901632, 3.485635], [4.873005, -0.16424, 6.038124], [3.422836, 2.496783, 6.038124], [0.0, 0.0, 0.0], [2.786, 2.786, 0.0], [0.0, 0.0, 4.025416], [2.786, 2.786, 4.025416], [2.866639, -0.288012, 2.012708], [-0.082342, 2.561428, 2.012708], [2.705361, 0.288012, 6.038124], [0.082342, 3.010572, 6.038124]]}}, {"material": "K₀.₅Na₀.₅NbO₃", "is_an_ordered_model_of_an_alloy": true, "strains_along_the_cell_vectors_in_the_plane_percent": [0.0, 0.0], "principal_strains_in_the_plane_percent": [0.0, 0.0], "strain_along_the_growth_percent": 0.97, "mean_bonds_A": {"Nb–O": 1.98}, "mean_B_O_B_angles_degrees": {"in the plane": 173.0, "across the plane": 173.4}, "electronic_permittivity_r2scan": 5.57, "share_of_exact_exchange": 0.18, "orbitals_of_the_edges_r2scan": {"valence": {"O 2p": 0.995, "Nb 4d": 0.005}, "conduction": {"O 2p": 0.006, "Nb 4d": 0.994}}, "gap_eV": {"r²SCAN": 2.06, "HSE06": 2.948, "dielectric-dependent hybrid": 3.101, "that hybrid with spin–orbit coupling": 3.067}, "structure_before_relaxing_A": {"symbols": ["O", "O", "O", "O", "O", "O", "O", "O", "O", "O", "O", "O", "Nb", "Nb", "Nb", "Nb", "K", "Na", "K", "Na"], "cell": [[5.572, 0.0, 0.0], [0.0, 5.572, 0.0], [0.0, 0.0, 7.88]], "positions": [[1.2537, 1.5323, -0.197], [4.0397, 1.2537, 0.197], [1.5323, 4.3183, -0.197], [4.3183, 4.0397, 0.197], [0.2786, 0.0, 1.97], [2.5074, 2.786, 1.97], [1.2537, 1.5323, 4.137], [4.0397, 1.2537, 3.743], [1.5323, 4.3183, 4.137], [4.3183, 4.0397, 3.743], [-0.2786, 0.0, 5.91], [3.0646, 2.786, 5.91], [0.0, 0.0, 0.0], [2.786, 2.786, 0.0], [0.0, 0.0, 3.94], [2.786, 2.786, 3.94], [2.786, 0.0, 1.97], [0.0, 2.786, 1.97], [2.786, 0.0, 5.91], [0.0, 2.786, 5.91]]}, "structure_after_relaxing_A": {"symbols": ["O", "O", "O", "O", "O", "O", "O", "O", "O", "O", "O", "O", "Nb", "Nb", "Nb", "Nb", "K", "Na", "K", "Na"], "cell": [[5.572, 0.0, 0.0], [0.0, 5.572, 0.0], [0.0, 0.0, 7.956599]], "positions": [[1.310756, 1.475254, 7.843004], [4.122403, 1.33641, 0.000484], [1.449597, 4.23559, 7.956115], [4.261244, 4.096746, 0.113595], [0.06354, 0.095247, 1.98915], [2.690294, 2.723201, 1.98915], [1.310756, 1.475254, 4.091895], [4.122403, 1.33641, 3.977816], [1.449597, 4.23559, 3.978784], [4.261244, 4.096746, 3.864705], [5.50846, -0.095247, 5.96745], [2.881706, 2.848799, 5.96745], [0.0, 0.0, 0.0], [2.786, 2.786, 0.0], [0.0, 0.0, 3.9783], [2.786, 2.786, 3.9783], [2.796024, -0.009784, 1.98915], [0.016806, 2.769535, 1.98915], [2.775976, 0.009784, 5.96745], [-0.016806, 2.802465, 5.96745]]}}], "superlattice": {"thicknesses_A": {"K₀.₅Na₀.₅NbO₃": 21.9, "Y₀.₅Bi₀.₅ScO₃": 26.2}, "atoms_held": [1, 3, 6, 8, 11, 14, 17, 20, 23, 26, 29, 31, 34, 36, 39, 42, 45, 48, 51, 53, 56, 59, 63, 66, 70, 73, 76, 79, 82, 85, 89, 92, 95, 98, 102, 105, 108, 111, 115, 118], "structure_before_relaxing_A": {"symbols": ["O", "O", "O", "O", "O", "O", "O", "O", "O", "O", "O", "O", "O", "O", "O", "O", "O", "O", "O", "O", "O", "O", "O", "O", "O", "O", "O", "O", "O", "O", "O", "O", "O", "Nb", "Nb", "Nb", "Nb", "Nb", "Nb", "Nb", "Nb", "Nb", "Nb", "Nb", "K", "K", "K", "Na", "Na", "Na", "K", "K", "Na", "Na", "Na", "O", "O", "O", "O", "O", "O", "O", "O", "O", "O", "O", "O", "O", "O", "O", "O", "O", "O", "O", "O", "O", "O", "O", "O", "O", "O", "O", "O", "O", "O", "O", "O", "O", "O", "O", "O", "O", "O", "O", "Sc", "Sc", "Sc", "Sc", "Sc", "Sc", "Sc", "Sc", "Sc", "Sc", "Sc", "Sc", "Sc", "Y", "Y", "Y", "Bi", "Bi", "Bi", "Y", "Y", "Y", "Y", "Bi", "Bi", "Bi"], "cell": [[5.572, 0.0, 0.0], [0.0, 5.572, 0.0], [0.0, 0.0, 48.045851]], "positions": [[1.310756, 1.475254, 47.932256], [1.310756, 1.475254, 7.843004], [1.310756, 1.475254, 15.799603], [4.122403, 1.33641, 7.957083], [4.122403, 1.33641, 15.913682], [1.449597, 4.23559, 48.045367], [1.449597, 4.23559, 7.956115], [1.449597, 4.23559, 15.912714], [4.261244, 4.096746, 8.070194], [4.261244, 4.096746, 16.026793], [0.06354, 0.095247, 1.98915], [0.06354, 0.095247, 9.945749], [0.06354, 0.095247, 17.902348], [2.690294, 2.723201, 1.98915], [2.690294, 2.723201, 9.945749], [2.690294, 2.723201, 17.902348], [1.310756, 1.475254, 4.091895], [1.310756, 1.475254, 12.048494], [1.310756, 1.475254, 20.005093], [4.122403, 1.33641, 3.977816], [4.122403, 1.33641, 11.934415], [4.122403, 1.33641, 19.891014], [1.449597, 4.23559, 3.978784], [1.449597, 4.23559, 11.935383], [1.449597, 4.23559, 19.891982], [4.261244, 4.096746, 3.864705], [4.261244, 4.096746, 11.821304], [4.261244, 4.096746, 19.777903], [5.50846, 5.476753, 5.96745], [5.50846, 5.476753, 13.924049], [2.881706, 2.848799, 5.96745], [2.881706, 2.848799, 13.924049], [2.881706, 2.848799, 21.880648], [0.0, -0.0, -0.0], [0.0, -0.0, 7.956599], [0.0, -0.0, 15.913198], [2.786, 2.786, 7.956599], [2.786, 2.786, 15.913198], [0.0, -0.0, 3.9783], [0.0, -0.0, 11.934899], [0.0, -0.0, 19.891498], [2.786, 2.786, 3.9783], [2.786, 2.786, 11.934899], [2.786, 2.786, 19.891498], [2.796024, 5.562216, 1.98915], [2.796024, 5.562216, 9.945749], [2.796024, 5.562216, 17.902348], [0.016806, 2.769535, 1.98915], [0.016806, 2.769535, 9.945749], [0.016806, 2.769535, 17.902348], [2.775976, 0.009784, 5.96745], [2.775976, 0.009784, 13.924049], [5.555194, 2.802465, 5.96745], [5.555194, 2.802465, 13.924049], [5.555194, 2.802465, 21.880648], [1.113907, 1.670368, 23.353574], [1.113907, 1.670368, 31.404406], [1.113907, 1.670368, 39.455238], [3.824086, 1.053131, 24.377989], [3.824086, 1.053131, 32.428821], [3.824086, 1.053131, 40.479653], [3.824086, 1.053131, 0.484634], [1.747914, 4.518869, 23.40872], [1.747914, 4.518869, 31.459552], [1.747914, 4.518869, 39.510384], [4.458093, 3.901632, 24.433136], [4.458093, 3.901632, 32.483968], [4.458093, 3.901632, 40.5348], [4.458093, 3.901632, 0.539781], [0.698995, 0.16424, 25.906063], [0.698995, 0.16424, 33.956895], [0.698995, 0.16424, 42.007727], [2.149164, 3.075217, 25.906063], [2.149164, 3.075217, 33.956895], [2.149164, 3.075217, 42.007727], [1.113907, 1.670368, 28.458552], [1.113907, 1.670368, 36.509384], [1.113907, 1.670368, 44.560216], [3.824086, 1.053131, 27.434136], [3.824086, 1.053131, 35.484968], [3.824086, 1.053131, 43.5358], [1.747914, 4.518869, 28.403405], [1.747914, 4.518869, 36.454237], [1.747914, 4.518869, 44.505069], [4.458093, 3.901632, 27.37899], [4.458093, 3.901632, 35.429822], [4.458093, 3.901632, 43.480654], [4.873005, 5.40776, 21.880647], [4.873005, 5.40776, 29.931479], [4.873005, 5.40776, 37.982311], [4.873005, 5.40776, 46.033143], [3.422836, 2.496783, 29.931479], [3.422836, 2.496783, 37.982311], [3.422836, 2.496783, 46.033143], [0.0, 0.0, 23.893355], [0.0, 0.0, 31.944187], [0.0, 0.0, 39.995019], [2.786, 2.786, 23.893355], [2.786, 2.786, 31.944187], [2.786, 2.786, 39.995019], [2.786, 2.786, 0.0], [0.0, 0.0, 27.918771], [0.0, 0.0, 35.969603], [0.0, 0.0, 44.020435], [2.786, 2.786, 27.918771], [2.786, 2.786, 35.969603], [2.786, 2.786, 44.020435], [2.866639, 5.283988, 25.906063], [2.866639, 5.283988, 33.956895], [2.866639, 5.283988, 42.007727], [5.489658, 2.561428, 25.906063], [5.489658, 2.561428, 33.956895], [5.489658, 2.561428, 42.007727], [2.705361, 0.288012, 21.880647], [2.705361, 0.288012, 29.931479], [2.705361, 0.288012, 37.982311], [2.705361, 0.288012, 46.033143], [0.082342, 3.010572, 29.931479], [0.082342, 3.010572, 37.982311], [0.082342, 3.010572, 46.033143]]}, "structure_after_relaxing_A": {"symbols": ["O", "O", "O", "O", "O", "O", "O", "O", "O", "O", "O", "O", "O", "O", "O", "O", "O", "O", "O", "O", "O", "O", "O", "O", "O", "O", "O", "O", "O", "O", "O", "O", "O", "Nb", "Nb", "Nb", "Nb", "Nb", "Nb", "Nb", "Nb", "Nb", "Nb", "Nb", "K", "K", "K", "Na", "Na", "Na", "K", "K", "Na", "Na", "Na", "O", "O", "O", "O", "O", "O", "O", "O", "O", "O", "O", "O", "O", "O", "O", "O", "O", "O", "O", "O", "O", "O", "O", "O", "O", "O", "O", "O", "O", "O", "O", "O", "O", "O", "O", "O", "O", "O", "O", "Sc", "Sc", "Sc", "Sc", "Sc", "Sc", "Sc", "Sc", "Sc", "Sc", "Sc", "Sc", "Sc", "Y", "Y", "Y", "Bi", "Bi", "Bi", "Y", "Y", "Y", "Y", "Bi", "Bi", "Bi"], "cell": [[5.572, 0.0, 0.0], [0.0, 5.572, 0.0], [0.0, 0.0, 48.045851]], "positions": [[1.18825, 1.49275, 47.553458], [1.310756, 1.475254, 7.843004], [1.26123, 1.494013, 15.76161], [4.122403, 1.33641, 7.957083], [4.078863, 1.327074, 15.963427], [1.659883, 4.453989, 47.536961], [1.449597, 4.23559, 7.956115], [1.401081, 4.217258, 15.890117], [4.261244, 4.096746, 8.070194], [4.214775, 4.104349, 16.061173], [0.165478, 0.151382, 1.949395], [0.06354, 0.095247, 9.945749], [0.14902, 0.09809, 17.912115], [2.510237, 2.74187, 2.04947], [2.690294, 2.723201, 9.945749], [2.532275, 2.725524, 17.921349], [1.227575, 1.516205, 4.16165], [1.310756, 1.475254, 12.048494], [1.27618, 1.464403, 20.236899], [4.060159, 1.29876, 3.927973], [4.122403, 1.33641, 11.934415], [3.97718, 1.115314, 19.782529], [1.417275, 4.265757, 4.023573], [1.449597, 4.23559, 11.935383], [1.727562, 4.388853, 20.234207], [4.248044, 4.094729, 3.818187], [4.261244, 4.096746, 11.821304], [4.505683, 3.87078, 19.539299], [5.467487, 5.468144, 5.970232], [5.50846, 5.476753, 13.924049], [2.867687, 2.851165, 5.978777], [2.881706, 2.848799, 13.924049], [3.297777, 2.64211, 21.757376], [-0.05887, -0.003055, 0.041596], [0.0, 0.0, 7.956599], [0.076527, 0.014327, 15.923056], [2.786, 2.786, 7.956599], [2.8505, 2.7862, 15.925191], [0.079569, 0.018547, 4.028131], [0.0, 0.0, 11.934899], [-0.016931, 0.094164, 19.94308], [2.863482, 2.781073, 3.928866], [2.786, 2.786, 11.934899], [2.930019, 2.921919, 19.897312], [2.796322, 5.516972, 2.015799], [2.796024, 5.562216, 9.945749], [2.796845, 5.553819, 17.864017], [0.090758, 2.760991, 2.163406], [0.016806, 2.769535, 9.945749], [0.108657, 2.79122, 17.739103], [2.790663, 0.013092, 5.979304], [2.775976, 0.009784, 13.924049], [5.633809, 2.834718, 6.017751], [5.555194, 2.802465, 13.924049], [5.672666, 3.01847, 21.889405], [1.227255, 1.616178, 23.276842], [1.113907, 1.670368, 31.404406], [1.122199, 1.66534, 39.451429], [3.851593, 1.040272, 24.140003], [3.824086, 1.053131, 32.428821], [3.835284, 1.055464, 40.494064], [3.930491, 1.002594, 0.020835], [1.838268, 4.567839, 23.419935], [1.747914, 4.518869, 31.459552], [1.747635, 4.510816, 39.49927], [4.464704, 3.944282, 24.413817], [4.458093, 3.901632, 32.483968], [4.462669, 3.903212, 40.540583], [4.668283, 3.804638, 0.229237], [0.731783, 0.147918, 25.86657], [0.698995, 0.16424, 33.956895], [0.719355, 0.148838, 41.995944], [2.167044, 3.089924, 25.863079], [2.149164, 3.075217, 33.956895], [2.154157, 3.072701, 41.998834], [1.147938, 1.658587, 28.448569], [1.113907, 1.670368, 36.509384], [1.159786, 1.628323, 44.569604], [3.856805, 1.075014, 27.326384], [3.824086, 1.053131, 35.484968], [3.841566, 1.028725, 43.581451], [1.741385, 4.498798, 28.411329], [1.747914, 4.518869, 36.454237], [1.775691, 4.514042, 44.484183], [4.483691, 3.90669, 27.3383], [4.458093, 3.901632, 35.429822], [4.47963, 3.889082, 43.479679], [5.040482, 5.336094, 21.770987], [4.872881, 5.408136, 29.906267], [4.873005, 5.40776, 37.982311], [4.967147, 5.330406, 46.025479], [3.432629, 2.49228, 29.910197], [3.422836, 2.496783, 37.982311], [3.388469, 2.55822, 46.004722], [0.112087, 0.017088, 23.866773], [0.0, 0.0, 31.944187], [0.008621, -0.000165, 39.989408], [2.753276, 2.815417, 23.844148], [2.786, 2.786, 31.944187], [2.789052, 2.785007, 39.991714], [2.849357, 2.821638, 0.008603], [0.020833, 0.016445, 27.877904], [0.0, 0.0, 35.969603], [0.054894, -0.008385, 43.984825], [2.802881, 2.791473, 27.886213], [2.786, 2.786, 35.969603], [2.775463, 2.779314, 44.009481], [2.919341, 5.302209, 25.782115], [2.866639, 5.283988, 33.956895], [2.891279, 5.278991, 42.024339], [5.497512, 2.618727, 25.837667], [5.489658, 2.561428, 33.956895], [5.493589, 2.56667, 42.003451], [2.777541, 0.368725, 22.008962], [2.69965, 0.285743, 29.925766], [2.705361, 0.288012, 37.982311], [2.729225, 0.310654, 45.99793], [0.099475, 3.018087, 29.904625], [0.082342, 3.010572, 37.982311], [0.044916, 3.021969, 46.089068]]}}, "run_times": ["r²SCAN relaxation of a strained layer in the DFT code, 4 runs (20 atoms): 40 to 85 s each on 16 vCPUs (AMD EPYC, Intel Xeon).", "r²SCAN bands and permittivity of a strained layer in the DFT code, 2 runs (20 atoms): 48 to 87 s each on 16 vCPUs (AMD EPYC).", "r²SCAN, HSE06, dielectric-dependent hybrid and spin–orbit levels of a strained layer in the DFT code, 2 runs (20 atoms): 171 to 200 s each on 16 vCPUs (AMD EPYC, Intel Xeon).", "r²SCAN relaxation of the superlattice (120 atoms): 305 s on 16 vCPUs (AMD EPYC)."]}